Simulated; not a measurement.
{"material": "amorphous Si₄₀Ge₂₈W₂₄Ti₈ oxide", "nominal_atomic_percent": {"Ge": 8.64, "O": 69.14, "Si": 12.35, "Ti": 2.47, "W": 7.41}, "how_its_cells_were_made": "The learned potential PET-MAD-S 1.6 cooled 6 melts of about 101 atoms (starting temperature 3700 to 4200 K) at 81 to 92 K/ps, with its pressure corrected to DFT's, to 45% of their starting temperature, and then to 300 K in a few ps. VASP, in r²SCAN+rVV10 without spin, then relaxed each glass's atoms and volume at 0 K. Springs kept the hot anions from pairing. So fast a quench leaves more disorder than a real glass has, and the composition may really crystallise or unmix.", "cell": "Number 1 of 6. One cell's values scatter about the glass's.", "atoms_in_the_cell": {"Ge": 9, "O": 69, "Si": 12, "Ti": 3, "W": 7}, "structure": {"method": "A learned potential's quench, last relaxed in r²SCAN+rVV10 by our DFT code.", "cubic_cell_side_angstrom": 11.862, "positions_angstrom": {"Ge": [[2.25, 10.7, 5.53], [9.29, 4.85, 7.27], [10.98, 10.62, 6.32], [8.68, 3.34, 3.27], [11.64, 3.12, 2.18], [7.61, 6.36, 3.47], [10.35, 7.61, 10.5], [11.44, 0.31, 0.95], [7.1, 2.72, 7.56]], "O": [[10.42, 3.48, 3.39], [0.68, 11.08, 0.1], [0.6, 11.28, 5.63], [0.21, 6.96, 7.9], [10.99, 4.54, 6.98], [10.74, 5.93, 10.47], [3.28, 11.31, 6.8], [6.84, 2.81, 11.24], [8.78, 4.96, 8.93], [2.37, 8.97, 5.55], [2.85, 11.12, 10.06], [6.1, 3.48, 8.74], [3.57, 4.39, 3.72], [9.07, 6.37, 6.52], [8.93, 7.88, 9.53], [1.49, 4.48, 8.45], [6.1, 11.41, 7.82], [0.24, 1.39, 2.16], [5.71, 1.45, 3.33], [4.27, 2.97, 10.71], [7.53, 7.38, 0.28], [3.04, 5.28, 10.67], [10.7, 3.45, 9.77], [4.49, 6.78, 9.04], [8.99, 6.56, 2.36], [5.7, 5.14, 10.67], [6.74, 4.74, 1.21], [11.26, 9.06, 7.03], [4.25, 1.46, 8.38], [6.42, 8.57, 9.05], [8.35, 2.78, 1.64], [3.69, 1.8, 5.46], [8.17, 1.98, 4.26], [7.85, 11.71, 5.96], [1.57, 4.77, 5.62], [8.5, 9.04, 2.17], [0.88, 1.24, 9.73], [3.11, 2.02, 2.73], [4.59, 4.56, 6.37], [5.34, 11.66, 5.01], [8.81, 4.49, 11.49], [11.22, 3.57, 0.58], [6.48, 6.81, 7.13], [7.64, 7.54, 4.77], [8.2, 3.68, 6.6], [8.17, 8.77, 7.13], [2.55, 6.59, 6.75], [11.7, 8.48, 9.89], [10.19, 11.39, 1.92], [1.23, 3.92, 2.69], [4.27, 6.81, 4.81], [7.79, 11.24, 3.35], [2.91, 11.37, 4.01], [3.43, 4.08, 1.11], [8.07, 1.52, 8.41], [8.34, 10.44, 9.14], [1.67, 3.05, 11.34], [9.94, 10.37, 4.86], [6.12, 1.84, 6.37], [10.06, 11.7, 7.29], [11.12, 9.03, 2.88], [0.43, 10.48, 8.79], [10.08, 8.05, 0.3], [4.44, 8.5, 7.18], [6.16, 6.84, 2.61], [4.64, 7.09, 11.79], [10.74, 1.15, 11.49], [1.99, 8.71, 8.14], [7.81, 4.69, 3.97]], "Si": [[5.47, 7.66, 8.1], [9.74, 4.69, 10.21], [2.88, 8.19, 6.9], [4.39, 6.15, 10.51], [7.81, 7.37, 6.37], [7.69, 3.68, 0.46], [8.8, 7.71, 1.22], [3.05, 3.81, 11.39], [2.8, 3.65, 2.53], [0.36, 8.68, 8.33], [5.73, 3.52, 10.3], [7.98, 8.92, 8.77]], "Ti": [[6.09, 6.42, 0.86], [8.28, 11.71, 7.82], [11.78, 2.62, 10.92]], "W": [[3.49, 5.37, 5.34], [4.02, 1.01, 3.96], [0.8, 5.38, 7.19], [7.09, 0.5, 4.48], [1.18, 11.41, 10.14], [4.82, 0.52, 7.09], [9.77, 10.04, 3.06]]}}, "density": {"method": "The volume that VASP's r²SCAN+rVV10 gave after the learned potential's quench.", "known_error": "It was 4% from the measured density (root mean square) in 45 oxide glasses and dense films.", "g_per_cm3": 3.51}, "thermal_conductivity": {"method": "Calculated by the harmonic theory of Allen and Feldman, in r²SCAN+rVV10 without spin, by our plane-wave PAW DFT code. That relaxed the cell's atoms again at its volume, to 0.003 eV/Å, and found its force constants by perturbation theory, at 500 eV and Γ. They were interpolated to 4×4×4 wavevectors, with the long-ranged forces of the Born charges. A mode's diffusivity sums its couplings to the others by the heat flux, and we gave that sum's delta function a Gaussian's standard deviation of 1.3 meV, which is four spacings of the lower half of the modes. The modes have Bose–Einstein statistics, and the structure is frozen at every temperature. Anharmonicity, the long free paths of sound waves, any electrons' heat and a film's interfaces are left out.", "known_error": "It usually reads low, and it failed its check on films. For about 55 bulk oxide glasses at room temperature, it gave a median 0.8 of the measured value, and 0.65 to 1.1 for eight in ten. About a quarter of those were measured as diffusivities, which we multiplied by our own heat capacities. For 19 oxide and nitride films the median was 0.8 too, but that range was 0.5 to 1.6, and it predicted the changes between one laboratory's films no better than assuming none. In–Zn and In–Ga–Zn oxides read 0.45 to 0.75, and no oxide of Hf or Zr could be checked. Other temperatures are nearly unchecked, and the cold values can be much lower still, as Si₃N₄'s was at 100 K.", "at_300_k_w_per_m_k": 0.469, "along_x_y_and_z_at_300_k_w_per_m_k": [0.506, 0.423, 0.477], "by_temperature_w_per_m_k": {"100 K": 0.274, "150 K": 0.352, "200 K": 0.403, "250 K": 0.44, "300 K": 0.469, "400 K": 0.509, "500 K": 0.535, "600 K": 0.552}}, "dielectric_response": {"method": "Perturbation theory in r²SCAN+rVV10 by our DFT code, on a shifted 2×2×2 mesh, with the ions' part from the harmonic modes at Γ. One soft mode can dominate that part in a cell.", "known_error": "These weren't themselves checked against measurements. In 356 oxide cells both constants were a median 2% above those of a method in VASP, whose static constant erred by about 25% against measured oxides. That one was 1.6 to 1.8 times too high for five of nine films with much La or Zr, and only 0.4 to 0.6 of the four highest measured constants, those of Nb₂O₅, SrTa₂O₆, LaLuO₃ and a bismuth borate.", "electronic_dielectric_constant": 2.58, "static_dielectric_constant": 5.34, "mean_born_charges_e": {"Ge": 3.48, "O": -1.65, "Si": 3.42, "Ti": 4.02, "W": 4.25}}, "run_times": ["r²SCAN+rVV10 relaxation, perturbation theory with a field and Allen–Feldman sums in our DFT code (100 atoms): 1,456 s on 16 vCPUs (AMD EPYC)."]}